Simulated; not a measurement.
{"material": "HfO2 with Lu on 3.12% of the cation sites and Ta on 3.12% of the cation sites, stress-free", "wanted": "its permittivity, stiffness and piezoelectric constants", "series": ["Fluorite oxides with 1 Lu on cation sites and 1 Ta on cation sites, in a cell of 32 formula units, stress-free: the host changes", "HfO2 with 1 X on cation sites and 1 Ta on cation sites, in a cell of 32 formula units, stress-free: the element X changes", "HfO2 with n Lu on cation sites and n Ta on cation sites, in a cell of 32 formula units, stress-free: the number n changes"], "method": "Plane-wave PAW DFT in our DFT code, at 0 K, in a neutral periodic cell of 32 formula units, Hf30LuTaO64, with a smooth cutoff centred at 570 eV (510 in HSE06). Structures were searched with the learned potential PET-MAD, and relaxed on the forces of r²SCAN+rVV10. The cations are in one fixed quasi-random arrangement. The search for the tetragonal phase leans against forms in which Hf and Zr lose their eighth bond, so such a form can lie lower. The cell's edges are relaxed and its angles held, but for the monoclinic one. Values in r²SCAN, PBEsol, LDA and HSE06 are each relaxed again in that functional, on its own lattice. Gaps are between the last filled and the first empty level on four k-points that include Γ, after a search for lower electronic states. Optical permittivities and Born charges are by perturbation theory, on k-points that our DFT code refines. The ions' harmonic response, the stiffness and the Berry phases are by finite differences on the k-point (¼, ¼, ¼), and in HSE06 on those four points.", "definitions": "Permittivities are relative and at fixed strain, stiffnesses are at fixed field, and piezoelectric constants are the proper ones. All are those of one domain, with no part from moving walls, hopping defects or a change of phase. Axes 1, 2 and 3 are x, y and z, which lie along or near each cell's a, b and c. In the polar phase a is the long axis, and c points along the polarisation as counted from the fluorite structure. The tetragonal phase has a cell like the fluorite's, and its fourfold axis is that of its largest shift, which is usually a. d33f is along c, with the plane across it clamped. A mean is a third of the trace. The effective polar frequency is that at which one vibration with all the Born charges' strength would give the ions' part of the permittivity. The shifts are means along axis 3, for a field or a strain along it, and linearity is tested only there. Coordinations are Hoppe's effective ones.", "known_errors": ["Mean errors of r²SCAN+rVV10 against measurements at room temperature, with marks that were set beforehand: monoclinic and polar fluorites' static permittivity, 17% on 4 values (mark 25%); bulk yttria-stabilised zirconia's static permittivity, 21% on 4 values (mark 20%) and 44% on 1 change with doping, which misses; doped tetragonal and cubic films' static permittivity, 41% on 6 values (mark 25%), which misses; yttria-stabilised zirconia's optical permittivity, 9% on 1 value (mark 10%).", "For HfO2 and its alloys alone, the sizes were off by these amounts: static permittivity −31 to +145% (8 values).", "For ZrO2 and its alloys alone, the sizes were off by these amounts: static permittivity −11 to +27% (6 values); optical permittivity +9% (1 value).", "Laboratories differ by up to about half on these permittivities. Stiffnesses, piezoelectric constants, strained films and uncompensated vacancies weren't checked against measurements.", "Against denser k-meshes, in one or two doped cells, the semilocal permittivities, stiffnesses and e33 moved by 0.2% at most, and the shears' e by under 2%, but the one k-point splits tetragonal HfO2's two equal principal values by up to 6%.", "In 16 polar cells VASP, along our DFT code's patterns of shifts, differed on average by 2.9% in the ions' part of ε33, 3.7% in e33 and 0.6% in C33.", "In 3 doped hafnias, the standard deviation between two or three quasi-random arrangements was 0 to 2% in the monoclinic phase's mean static permittivity, 1 to 5% in the polar one's, 18 to 39% in the tetragonal one's and 7 to 43% in e33.", "In 5 doped zirconias, the standard deviation between two or three quasi-random arrangements was 0 to 1% in the monoclinic phase's mean static permittivity, 1 to 10% in the polar one's, 2 to 7% in the tetragonal one's and 3 to 32% in e33."], "doubts": ["Some of these results are doubtful; see the notes after them."], "phases": {"polar orthorhombic (Pca2₁)": {"mean_static_permittivity": {"r²SCAN+rVV10": 21.2, "r²SCAN": 21.9, "PBEsol": 22.5, "LDA": 21.3, "HSE06": 21.1}, "static_permittivity_11_22_33": {"r²SCAN+rVV10": [18.9, 23.1, 21.5], "r²SCAN": [19.4, 24.0, 22.2], "PBEsol": [20.2, 25.0, 22.4], "LDA": [19.2, 23.7, 21.0], "HSE06": [18.6, 22.9, 21.7]}, "mean_optical_permittivity": {"r²SCAN+rVV10": 4.75, "r²SCAN": 4.72, "PBEsol": 5.16, "LDA": 5.18, "HSE06": 4.43}, "e33_C_per_m2": {"r²SCAN+rVV10": -1.4, "r²SCAN": -1.28, "PBEsol": -1.33, "LDA": -1.46, "HSE06": -1.3}, "e31_C_per_m2": {"r²SCAN+rVV10": -1.63, "r²SCAN": -1.92, "PBEsol": -1.6, "LDA": -1.31, "HSE06": -1.96}, "e32_C_per_m2": {"r²SCAN+rVV10": -1.45, "r²SCAN": -1.46, "PBEsol": -1.4, "LDA": -1.35, "HSE06": -1.42}, "e15_C_per_m2": {"r²SCAN+rVV10": -0.24, "r²SCAN": -0.3, "PBEsol": -0.23, "LDA": -0.16, "HSE06": -0.32}, "e24_C_per_m2": {"r²SCAN+rVV10": 0.65, "r²SCAN": 0.64, "PBEsol": 0.69, "LDA": 0.72, "HSE06": 0.55}, "d33_pm_per_V": {"r²SCAN+rVV10": -2.1, "r²SCAN": -1.5, "PBEsol": -2.0, "LDA": -2.5, "HSE06": -1.6}, "d31_pm_per_V": {"r²SCAN+rVV10": -2.7, "r²SCAN": -4.0, "PBEsol": -2.8, "LDA": -1.6, "HSE06": -4.3}, "d32_pm_per_V": {"r²SCAN+rVV10": -1.8, "r²SCAN": -1.7, "PBEsol": -1.8, "LDA": -1.8, "HSE06": -1.4}, "d15_pm_per_V": {"r²SCAN+rVV10": -2.4, "r²SCAN": -3.3, "PBEsol": -2.6, "LDA": -1.6, "HSE06": -3.5}, "d24_pm_per_V": {"r²SCAN+rVV10": 6.6, "r²SCAN": 6.7, "PBEsol": 7.7, "LDA": 7.5, "HSE06": 5.6}, "d33f_pm_per_V": {"r²SCAN+rVV10": -3.47, "r²SCAN": -3.16, "PBEsol": -3.45, "LDA": -3.66, "HSE06": -3.18}, "C11_C22_C33_GPa": {"r²SCAN+rVV10": [405, 415, 403], "r²SCAN": [379, 413, 405], "PBEsol": [387, 396, 385], "LDA": [427, 416, 399], "HSE06": [372, 419, 410]}, "C23_C13_C12_GPa": {"r²SCAN+rVV10": [134, 118, 156], "r²SCAN": [132, 109, 144], "PBEsol": [131, 117, 151], "LDA": [140, 134, 171], "HSE06": [132, 104, 141]}, "C44_C55_C66_GPa": {"r²SCAN+rVV10": [98, 98, 141], "r²SCAN": [96, 92, 135], "PBEsol": [90, 91, 132], "LDA": [96, 101, 143], "HSE06": [98, 90, 134]}, "Hill_bulk_and_shear_moduli_GPa": {"r²SCAN+rVV10": [226, 120], "r²SCAN": [218, 117], "PBEsol": [218, 112], "LDA": [236, 119], "HSE06": [217, 117]}, "gap_eV": {"r²SCAN+rVV10": 4.19, "r²SCAN": 4.21, "PBEsol": 3.71, "LDA": 3.69, "HSE06": 5.41}, "lattice_constants_A": {"r²SCAN+rVV10": [5.233, 5.021, 5.046], "r²SCAN": [5.25, 5.032, 5.062], "PBEsol": [5.23, 5.02, 5.044], "LDA": [5.184, 4.979, 5.0], "HSE06": [5.248, 5.036, 5.065]}, "what_explains_them_in_r²SCAN+rVV10": {"volume_per_cation_site_A3": 33.14, "density_g_per_cm3": 10.544, "by_element": {"Lu": {"coordination": 6.8, "bond_A": 2.225, "bader_charge_e": 2.22, "mean_born_charge_e": 3.92, "shift_against_O_pm_per_MV_per_cm": 0.7, "shift_against_O_pm_per_percent_of_strain": -1.34}, "Hf": {"coordination": 6.8, "bond_A": 2.131, "bader_charge_e": 2.73, "mean_born_charge_e": 5.21, "shift_against_O_pm_per_MV_per_cm": 0.67, "shift_against_O_pm_per_percent_of_strain": -1.02}, "Ta": {"coordination": 6.6, "bond_A": 2.046, "bader_charge_e": 3.04, "mean_born_charge_e": 6.2, "shift_against_O_pm_per_MV_per_cm": 0.61, "shift_against_O_pm_per_percent_of_strain": -0.91}, "O": {"coordination": 3.4, "bond_A": 2.129, "bader_charge_e": -1.36, "mean_born_charge_e": -2.6}}, "largest_shear_stress_that_the_held_shape_leaves_GPa": 0.2, "anions'_mean_polar_shift_A": 0.286, "effective_polar_frequency_per_cm": 310, "ions'_part_of_the_permittivity_33": {"linear": 16.8, "between fields of ±1 MV/cm": 16.8}, "with_the_ions_clamped": {"e33_C_per_m2": 0.62, "C33_GPa": 453}, "ions'_part_of_e33_C_per_m2": {"linear": -2.02, "between strains of ±0.5%": -2.02}}}, "tetragonal (P4₂/nmc)": {"mean_static_permittivity": {"r²SCAN+rVV10": 81.2, "r²SCAN": 35.5, "PBEsol": 90.0, "LDA": 62.7, "HSE06": 32.0}, "static_permittivity's_principal_values": {"r²SCAN+rVV10": [17.9, 86.6, 139.2], "r²SCAN": [18.8, 35.2, 52.4], "PBEsol": [19.2, 92.9, 157.9], "LDA": [18.9, 81.1, 88.2], "HSE06": [18.9, 31.7, 45.4]}, "mean_optical_permittivity": {"r²SCAN+rVV10": 4.77, "r²SCAN": 4.71, "PBEsol": 5.18, "LDA": 5.23, "HSE06": 4.43}, "gap_eV": {"r²SCAN+rVV10": 4.36, "r²SCAN": 4.39, "PBEsol": 3.9, "LDA": 3.71, "HSE06": 5.58}, "lattice_constants_A": {"r²SCAN+rVV10": [5.18, 5.053, 5.052], "r²SCAN": [5.202, 5.069, 5.088], "PBEsol": [5.172, 5.052, 5.05], "LDA": [5.105, 5.009, 5.005], "HSE06": [5.193, 5.071, 5.091]}, "share_of_Hf_and_Zr_with_eight_bonds_of_those_that_vacancies_allow": {"r²SCAN+rVV10": 1.0, "r²SCAN": 0.23, "PBEsol": 1.0, "LDA": 1.0, "HSE06": 0.23}, "no_value": {"r²SCAN+rVV10": "It's unstable against some strain, so nothing that rests on its stiffness is given."}, "what_explains_them_in_r²SCAN+rVV10": {"volume_per_cation_site_A3": 33.06, "density_g_per_cm3": 10.571, "by_element": {"Lu": {"coordination": 7.4, "bond_A": 2.261, "bader_charge_e": 2.23, "mean_born_charge_e": 3.93, "shift_against_O_pm_per_MV_per_cm": 6.54}, "Hf": {"coordination": 6.6, "bond_A": 2.136, "bader_charge_e": 2.74, "mean_born_charge_e": 5.28, "shift_against_O_pm_per_MV_per_cm": 5.9}, "Ta": {"coordination": 5.0, "bond_A": 1.965, "bader_charge_e": 3.01, "mean_born_charge_e": 6.1, "shift_against_O_pm_per_MV_per_cm": 8.51}, "O": {"coordination": 3.3, "bond_A": 2.133, "bader_charge_e": -1.37, "mean_born_charge_e": -2.63}}, "largest_shear_stress_that_the_held_shape_leaves_GPa": 0.5, "anions'_mean_tetragonal_shift_along_a_b_c_A": [0.27, 0.04, 0.0], "effective_polar_frequency_per_cm": 144, "ions'_part_of_the_permittivity_33": {"linear": 127.0, "between fields of ±1 MV/cm": 144.0}}}, "monoclinic (P2₁/c)": {"mean_static_permittivity": {"r²SCAN+rVV10": 17.5, "r²SCAN": 17.9, "PBEsol": 18.4, "LDA": 17.6, "HSE06": 17.2}, "static_permittivity's_principal_values": {"r²SCAN+rVV10": [14.3, 18.3, 20.0], "r²SCAN": [14.7, 18.5, 20.4], "PBEsol": [15.1, 19.1, 21.2], "LDA": [14.3, 18.3, 20.3], "HSE06": [14.4, 17.7, 19.5]}, "mean_optical_permittivity": {"r²SCAN+rVV10": 4.6, "r²SCAN": 4.57, "PBEsol": 4.97, "LDA": 5.01, "HSE06": 4.28}, "Hill_bulk_and_shear_moduli_GPa": {"r²SCAN+rVV10": [188, 103]}, "gap_eV": {"r²SCAN+rVV10": 4.12, "r²SCAN": 4.09, "PBEsol": 3.6, "LDA": 3.61, "HSE06": 5.25}, "lattice_constants_A": {"r²SCAN+rVV10": [5.26, 5.092, 5.186], "r²SCAN": [5.296, 5.116, 5.183], "PBEsol": [5.273, 5.1, 5.176], "LDA": [5.214, 5.05, 5.143], "HSE06": [5.304, 5.129, 5.175]}, "what_explains_them_in_r²SCAN+rVV10": {"angles_deg": [90.0, 90.0, 99.3], "volume_per_cation_site_A3": 34.27, "density_g_per_cm3": 10.198, "by_element": {"Lu": {"coordination": 6.8, "bond_A": 2.216, "bader_charge_e": 2.21, "mean_born_charge_e": 3.85, "shift_against_O_pm_per_MV_per_cm": 0.44}, "Hf": {"coordination": 6.7, "bond_A": 2.126, "bader_charge_e": 2.72, "mean_born_charge_e": 5.15, "shift_against_O_pm_per_MV_per_cm": 0.5}, "Ta": {"coordination": 6.6, "bond_A": 2.043, "bader_charge_e": 3.04, "mean_born_charge_e": 6.16, "shift_against_O_pm_per_MV_per_cm": 0.53}, "O": {"coordination": 3.4, "bond_A": 2.126, "bader_charge_e": -1.36, "mean_born_charge_e": -2.57}}, "largest_shear_stress_that_the_held_shape_leaves_GPa": 0.3, "effective_polar_frequency_per_cm": 344, "ions'_part_of_the_permittivity_33": {"linear": 13.5, "between fields of ±1 MV/cm": 13.6}}}}, "changes": {"from": "HfO2, stress-free", "the polar phase's mean static permittivity": {"r²SCAN+rVV10": 0.3, "r²SCAN": 0.3, "PBEsol": 0.2, "LDA": 0.2, "HSE06": 0.3, "methods_agree_on_the_sign": "too close to tell"}, "the polar phase's e33, in C/m²": {"r²SCAN+rVV10": 0.0, "r²SCAN": -0.01, "PBEsol": 0.01, "LDA": 0.01, "HSE06": 0.0, "methods_agree_on_the_sign": "too close to tell"}, "the polar phase's d33 with its plane clamped, in pm/V": {"r²SCAN+rVV10": -0.05, "r²SCAN": -0.06, "PBEsol": -0.03, "LDA": -0.02, "HSE06": -0.07, "methods_agree_on_the_sign": "too close to tell"}, "the tetragonal phase's mean static permittivity": {"r²SCAN+rVV10": 1.6, "r²SCAN": -86.6, "PBEsol": 4.6, "LDA": 6.5, "HSE06": -49.3, "methods_agree_on_the_sign": "no"}, "the monoclinic phase's mean static permittivity": {"r²SCAN+rVV10": 0.2, "r²SCAN": 0.3, "PBEsol": 0.2, "LDA": 0.1, "HSE06": 0.2, "methods_agree_on_the_sign": "too close to tell"}}, "r²SCAN+rVV10_structure_of_the_polar_phase": {"cell_A": [[10.466, 0.0, 0.0], [0.0, 10.041, 0.0], [0.0, 0.0, 10.092]], "fractional_positions": {"Lu": "0.9858 0.9919 0.9998", "Hf": "0.9830 0.9914 0.5001; 0.0167 0.7593 0.7498; 0.0150 0.7600 0.2495; 0.9843 0.4911 0.0004; 0.9843 0.4909 0.4998; 0.0176 0.2568 0.7484; 0.0172 0.2586 0.2494; 0.7670 0.9901 0.7500; 0.7664 0.9919 0.2504; 0.7359 0.7606 0.0033; 0.7335 0.7592 0.4999; 0.7661 0.4916 0.2491; 0.7323 0.2570 0.0019; 0.7338 0.2582 0.4989; 0.4840 0.9907 0.9995; 0.4834 0.9924 0.5001; 0.5146 0.7586 0.7484; 0.5161 0.7597 0.2498; 0.4833 0.4919 0.0005; 0.4832 0.4930 0.4992; 0.5164 0.2579 0.7513; 0.5151 0.2592 0.2505; 0.2658 0.9896 0.7509; 0.2659 0.9908 0.2494; 0.2336 0.7587 0.9994; 0.2325 0.7587 0.4989; 0.2668 0.4898 0.7500; 0.2658 0.4921 0.2505; 0.2326 0.2591 0.0019; 0.2345 0.2584 0.4994", "Ta": "0.7673 0.4905 0.7512", "O": "0.8651 0.8480 0.8709; 0.8825 0.8542 0.6240; 0.8671 0.8558 0.3766; 0.8759 0.8487 0.1290; 0.9305 0.5835 0.8119; 0.8124 0.5868 0.5765; 0.9324 0.5904 0.3214; 0.8153 0.5874 0.0666; 0.8611 0.3589 0.8717; 0.8820 0.3572 0.6270; 0.8660 0.3561 0.3755; 0.8830 0.3558 0.1241; 0.9305 0.0912 0.8091; 0.8136 0.0882 0.5658; 0.9342 0.0897 0.3190; 0.8106 0.0923 0.0740; 0.6178 0.8890 0.8746; 0.6325 0.8951 0.6246; 0.6167 0.8946 0.3756; 0.6311 0.8971 0.1251; 0.6867 0.6501 0.8128; 0.5648 0.6621 0.5670; 0.6842 0.6608 0.3189; 0.5674 0.6608 0.0679; 0.6204 0.3995 0.8722; 0.6387 0.3985 0.6288; 0.6163 0.3958 0.3764; 0.6317 0.3951 0.1252; 0.6818 0.1591 0.8210; 0.5650 0.1637 0.5691; 0.6824 0.1617 0.3194; 0.5622 0.1633 0.0672; 0.3686 0.8533 0.8746; 0.3827 0.8545 0.6249; 0.3666 0.8553 0.3750; 0.3844 0.8550 0.1244; 0.4344 0.5895 0.8188; 0.3152 0.5896 0.5689; 0.4340 0.5901 0.3190; 0.3171 0.5897 0.0690; 0.3687 0.3545 0.8749; 0.3856 0.3557 0.6246; 0.3667 0.3558 0.3750; 0.3816 0.3553 0.1255; 0.4345 0.0877 0.8172; 0.3154 0.0888 0.5686; 0.4344 0.0893 0.3191; 0.3157 0.0878 0.0675; 0.1226 0.8903 0.8707; 0.1320 0.8948 0.6238; 0.1161 0.8958 0.3752; 0.1373 0.8890 0.1283; 0.1812 0.6556 0.8192; 0.0641 0.6609 0.5678; 0.1828 0.6605 0.3192; 0.0633 0.6616 0.0662; 0.1158 0.3931 0.8751; 0.1341 0.3951 0.6246; 0.1168 0.3954 0.3755; 0.1326 0.4016 0.1254; 0.1838 0.1595 0.8194; 0.0652 0.1626 0.5672; 0.1852 0.1612 0.3194; 0.0694 0.1696 0.0732"}}, "notes_on_the_results": {"doubts": ["In r²SCAN and HSE06 the tetragonal cell has distorted with the cell's own period, and only 23% of the Hf and Zr that could have eight bonds keep them. That can halve its permittivity. The other methods are in a less distorted form.", "In r²SCAN+rVV10 the tetragonal cell would deform if it were wholly free, so its permittivity is only that of a held cell. The other methods weren't tested for that.", "The methods disagree widely on the tetragonal phase's mean static permittivity: from 32.0 to 90.0."]}, "run_times": ["one phase's search with PET-MAD, and its r²SCAN+rVV10 relaxations in our DFT code, 3 runs (96 atoms): 242 to 840 s each on 4 vCPUs (AMD EPYC).", "one phase's search with PET-MAD, and its r²SCAN+rVV10 relaxations in our DFT code, 3 runs (96 atoms): 162 to 635 s each on 8 vCPUs (AMD EPYC).", "r²SCAN+rVV10 relaxations and responses to fields and strains, for 3 phases, in our DFT code (96 atoms): 3,189 s on 16 vCPUs (AMD EPYC).", "the phases relaxed again in r²SCAN, in our DFT code, with steps from PET-MAD (96 atoms): 276 s on 8 vCPUs (Intel Xeon).", "r²SCAN relaxations and responses to fields and strains, for 3 phases, in our DFT code (96 atoms): 1,587 s on 16 vCPUs (AMD EPYC).", "the phases relaxed again in PBEsol, in our DFT code, with steps from PET-MAD (96 atoms): 98 s on 8 vCPUs (AMD EPYC).", "PBEsol relaxations and responses to fields and strains, for 3 phases, in our DFT code (96 atoms): 1,194 s on 16 vCPUs (AMD EPYC).", "the phases relaxed again in LDA, in our DFT code, with steps from PET-MAD (96 atoms): 121 s on 8 vCPUs (AMD EPYC).", "LDA relaxations and responses to fields and strains, for 3 phases, in our DFT code (96 atoms): 1,166 s on 16 vCPUs (AMD EPYC).", "HSE06 relaxations and responses to fields and strains, for 3 phases, in our DFT code (96 atoms): 512 s on one H200."]}